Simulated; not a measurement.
{"formula": "In5GaF8", "space_group": "I-4", "property": "Seebeck coefficient against doping and temperature", "of": {"carriers": "holes"}, "method": {"name": "Boltzmann equation at a constant relaxation time, on HSE06's bands with spin–orbit coupling, as our own script fitted them to its levels and r²SCAN's", "program": "The DFT code and BoltzTraP2 26.3.1", "known_error": "In our only tests with gaps over 1 eV in r²SCAN, on three oxides and TiCoSb, whose gaps reach 2.2 eV, it fell short of all 14 measured coefficients, typically by a third."}, "notes": ["BoltzTraP2 interpolated the bands from 190 k-points that symmetry leaves distinct, and misses further points near the edges by about 2 meV.", "Each mass is that of one parabolic band with as many holes and the same conductivity or Seebeck coefficient.", "The values without an axis are for grains of all orientations side by side.", "While one sign of carrier conducts, the coefficient depends on how the relaxation time changes with energy, and not on its length. The second set of values has scattering in proportion to the density of states, which in doped crystals missed measurements by more, nearly always falling short, and sometimes had the wrong sign.", "Doping only moves the Fermi level in the static crystal's bands, which is crude at 10²¹ per cm³. Phonon drag and polarons are left out, and whether the crystal can be so doped or so heated isn't calculated.", "The remaining notes are on the crystal's structure and ground state.", "The gap of a halide in r²SCAN is typically 25 to 35% too narrow, by our tests."], "caution": "Some of these results are doubtful; see the notes after them.", "values": {"net_doping_per_cm3": [1e+18, 1e+19, 1e+20, 1e+21], "seebeck_coefficient_microvolt_per_K": {"300 K": [757, 558, 361, 168], "600 K": [817, 618, 420, 222], "900 K": [846, 647, 449, 250]}, "seebeck_coefficient_with_scattering_by_density_of_states_microvolt_per_K": {"300 K": [697, 499, 303, 125], "600 K": [819, 621, 424, 238], "900 K": [904, 706, 509, 318]}, "seebeck_coefficient_by_axis_microvolt_per_K": {"a": {"300 K": [756, 557, 360, 166], "600 K": [809, 611, 412, 213], "900 K": [835, 637, 438, 238]}, "c": {"300 K": [767, 569, 372, 190], "600 K": [866, 668, 470, 276], "900 K": [899, 701, 502, 304]}}, "conductivity_over_relaxation_time_1e18_per_ohm_m_s": {"300 K": [0.0066, 0.066, 0.65, 5.6], "600 K": [0.004, 0.04, 0.39, 3.6], "900 K": [0.003, 0.03, 0.3, 2.9]}, "conductivity_over_relaxation_time_by_axis_1e18_per_ohm_m_s": {"a": {"300 K": [0.0089, 0.089, 0.87, 7.5], "600 K": [0.0052, 0.051, 0.51, 4.7], "900 K": [0.0038, 0.038, 0.38, 3.5]}, "c": {"300 K": [0.002, 0.02, 0.19, 1.7], "600 K": [0.0016, 0.016, 0.16, 1.5], "900 K": [0.0015, 0.015, 0.15, 1.5]}}, "fermi_level_below_the_valence_band_top_eV": {"300 K": [-0.17, -0.11, -0.05, 0.01], "600 K": [-0.4, -0.28, -0.16, -0.04], "900 K": [-0.64, -0.46, -0.29, -0.1]}, "conductivity_mass_in_electron_masses": {"300 K": [4.3, 4.3, 4.3, 5.1], "600 K": [7.1, 7.1, 7.2, 7.8], "900 K": [9.3, 9.3, 9.3, 9.8]}, "seebeck_mass_in_electron_masses": {"300 K": [7.7, 7.7, 7.7, 7.2], "600 K": [6.1, 6.1, 6.1, 5.8], "900 K": [5.1, 5.1, 5.1, 4.9]}, "highest_power_factor_over_relaxation_time_1e10_W_per_m_K2_s": {"300 K": 16, "600 K": 18, "900 K": 18}, "doping_at_that_power_factor_per_cm3": {"300 K": 8e+20, "600 K": 1e+21, "900 K": 1e+21}, "seebeck_coefficient_at_that_power_factor_microvolt_per_K": {"300 K": 187, "600 K": 222, "900 K": 250}, "gap_of_these_bands_eV": 3.1}, "structure": {"cell": {"a": 7.323, "c": 10.393}, "sites": [["In", "2a", 0, 0, 0], ["In", "8g", 0.0167, 0.2429, 0.6229], ["Ga", "2c", 0, 0.5, 0.25], ["F", "8g", 0.0144, 0.3103, 0.8444], ["F", "8g", 0.0713, 0.313, 0.1532]], "relaxed_in": "r²SCAN", "starting_structure": "a calculated one from the Alexandria database"}, "ground_state": {"method": "r²SCAN", "program": "dft", "energy_above_hull_meV_per_atom": 87, "magnetic_order": "none"}, "notes_on_the_results": {"notes": ["The bands are r²SCAN's, corrected by a fit to HSE06's own levels at 35 k-points. Near the edges the fit misses a point that is left out of it by about 2 meV, on average.", "The bands have a gap of 3.10 eV, against a gap of 2.61 eV in r²SCAN with spin–orbit coupling.", "Within 0.3 eV of their top, the valence bands have maxima at a point near k = (0.67, 0.17, 0) (4 valleys), at Γ (one valley, 0.07 eV lower) and at Γ (one valley, 0.16 eV lower). Here k is in the reciprocal axes of the conventional cell. Valleys with a barrier of under 15 meV between them count as one.", "The highest power factor is sought among the dopings of 10¹⁷ to 10²¹ per cm³ that give the coefficient the carriers' own sign, and leave the Fermi level within 0.5 eV of the gap. At 600 and 900 K it is still rising at one of those limits."]}, "run_times": {"this_property": ["r²SCAN+SOC single point with band energies, 6 runs (14 atoms, 4×4×4 k-mesh): from 10 s (bands at 5 k-points) to 66 s (bands at 75 k-points) on 16 vCPUs, summing to 3.9 min.", "Gaussian-process model of a hybrid's correction to the bands, 3 runs: 1 to 2 s each on 4 vCPUs (AMD EPYC), summing to 5 s.", "HSE06+SOC single point with band energies, 2 runs (14 atoms, 16 k-points, light settings): 2.4 min (bands at 18 k-points) and 5.4 min (bands at 12 k-points) on 16 vCPUs.", "BoltzTraP2, band interpolation and Boltzmann transport (14 atoms, 16 bands, 190 irreducible k-points): 6 s on 4 vCPUs (AMD EPYC).", "BoltzTraP2, band interpolation and search for valleys (14 atoms, 16 bands, 190 irreducible k-points): 3 s on 4 vCPUs (AMD EPYC).", "Together these used 3.1 vCPU-hours."]}}